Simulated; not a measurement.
{"formula": "Ag2Au2In", "space_group": "C2/c", "property": "optical response and colour of a metal", "method": {"name": "r²SCAN", "program": "dft", "known_error": "In our tests on 21 metals, its reflectance near 633 nm missed the measured one by 4 percentage points in the median, but by 19 to 28 in copper, TiN and AuAl₂, and in an earlier test by 38 in VN."}, "notes": ["The spectrum is that of independent particles, without local fields or spin–orbit coupling. The free electrons' damping isn't calculated, but taken as 0.1 eV. The transitions between bands are smeared by 0.1 eV, and their lifetimes, which would smooth peaks and dips, are left out.", "A reflectance is a flat surface's at normal incidence, and the colour is that of its mirror reflection in daylight. They and ε are means over polarisations. The film is free-standing and has that mean ε, and the sunlight is AM1.5G. The sphere is far smaller than the wavelength, and a value for a range is a mean over photon energy.", "r²SCAN puts the filled d bands of Ag and Au too high, so any transitions from them begin too low, in a true metal by some tenths of an eV.", "The lowest plasmon is taken as the first energy at which ε₁ rises through zero with an ε₂ under 2, or under 5 if that zero is sharp."], "structure": {"cell": {"a": 9.944, "b": 5.216, "c": 7.65, "beta": 113.69}, "sites": [["Ag", "8f", 0.1023, 0.151, 0.4492], ["Au", "8f", 0.1979, 0.334, 0.152], ["In", "4e", 0, 0.6492, 0.25]], "relaxed_in": "r²SCAN", "starting_structure": "a calculated one from the Alexandria database"}, "values": {"unscreened_plasma_energy_of_free_electrons_eV": 7.03, "least_unscreened_plasma_energy_over_polarisations_eV": 6.53, "polarisation_of_plasmon_and_onset": "in the direction in which the crystal conducts best", "lowest_plasmon_eV": null, "interband_onset_eV": null, "reflectance_percent": {"450 nm": 64, "550 nm": 78, "633 nm": 84, "650 nm": 84}, "permittivity_at_633_nm": {"ε1": -19, "ε2": 8.5}, "interband_ε2": {"0.5 eV": 102, "0.75 eV": 60, "1 eV": 39, "1.25 eV": 26, "1.5 eV": 15, "2 eV": 7.6, "3 eV": 5.6, "5 eV": 3.9}, "plasmonic_quality_−ε1/ε2_at_633_nm": 2.2, "colour_CIELAB": {"L*": 91, "a*": 0, "b*": 11, "C*": 11}, "sunlight_absorbed_by_an_opaque_piece_percent": 19, "daylight_through_a_10_nm_film_percent": 38, "width_of_hyperbolic_range_eV": 0.0, "absorption_of_a_small_sphere_in_water_um2_per_um3": {"400 to 700 nm": 24, "700 to 1350 nm": 1.7}, "mean_interband_ε2_from_800_to_2500_nm": 43}, "ground_state": {"method": "r²SCAN", "program": "dft", "energy_above_hull_meV_per_atom": 20, "magnetic_order": "none"}, "notes_on_the_results": {"notes": ["The free electrons' plasma energy is 7.03 eV (7.6 at 4° from a, 6.9 along b and 6.5 nearly perpendicular to the ab plane). The plasmon is given for light polarised in the direction in which the crystal conducts best. That polarisation's ε₁ first rises through zero at 7.06 eV, but with an ε₂ of 3.0 that is too damped to count as a plasmon. With such a loss a zero counts only if its width is under a fifth of its energy, and this one's width is more than that energy. That polarisation has no plasmon up to 22 eV.", "For light polarised in the direction in which the crystal conducts best, the ε₂ of the transitions between bands is already over 1 at 0.3 eV, the lowest energy that is looked at, so no onset is given.", "At 633 nm, depending on the polarisation, the reflectance runs from 81 to 87%, a contrast of 6 points.", "The absorption of a small sphere of it in water has no strong, clear peak between 0.5 and 5 eV, but rises to 103 μm² per μm³ by 5 eV. The sphere's plasmon needs ε₁ near −3.5 and a small ε₂.", "From 6.55 eV to 7.27 eV, ε₁ is negative for one polarisation and positive for another, and that is the widest of several such stretches. But to count as hyperbolic it has to be larger in size than ε₂ in both, and no such range is 0.05 eV wide. Within that stretch it comes nearest at 6.93 eV, where ε is −0.09 + 3.1i at 33° from c and 0.10 + 3.3i at 57° from a."]}, "run_times": {"this_property": ["r²SCAN single point with independent-particle optics (10 atoms, 405 k-points, 145 bands, k·p interpolation between the k-points): 61 s on 16 vCPUs (AMD EPYC)."]}}